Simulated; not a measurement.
{"formula": "K4SI2", "space_group": "I4/mmm", "property": "spin–orbit splittings at the band edges", "method": {"name": "r²SCAN with spin–orbit coupling", "program": "dft", "known_error": "In our tests on 11 semiconductors with no atom heavier than tellurium, r²SCAN's split-off energies were typically 5% under the measured ones (in Carrier and Wei, arXiv:cond-mat/0403409), while its gaps are usually too narrow, and its spin splittings have had only one test against measurement (Sakano et al., arXiv:1205.3005)."}, "notes": ["The bands, and so the gap, were made self-consistent with spin–orbit coupling, with no atom moved.", "The crystal has an inversion, which with time reversal keeps every level twofold, so no band's spins are split.", "The remaining notes are on the crystal's structure and ground state.", "The gap in r²SCAN+rVV10 is typically 20 to 30% too narrow, by our tests."], "structure": {"cell": {"a": 5.85, "c": 17.849}, "sites": [["K", "4c", 0, 0.5, 0], ["K", "4e", 0, 0, 0.1665], ["S", "2a", 0, 0, 0], ["I", "4e", 0, 0, 0.3599]], "relaxed_in": "r²SCAN+rVV10", "starting_structure": "a calculated one from the Alexandria database"}, "values": {"r²SCAN_gap_without_the_coupling_eV": 2.0, "r²SCAN_gap_with_the_coupling_eV": 1.98, "valence_top_at": "Γ", "conduction_bottom_at": "Γ", "valence_spin_splitting_meV": 0, "valence_spin_splitting_coefficient_α_eV_Å": 0, "conduction_spin_splitting_meV": 0, "conduction_spin_splitting_coefficient_α_eV_Å": 0}, "ground_state": {"method": "r²SCAN+rVV10", "program": "dft", "energy_above_hull_meV_per_atom": 87, "magnetic_order": "none"}, "notes_on_the_results": {"notes": ["Without the coupling, neither edge is a threefold level that lies clear of the other bands, so no split-off energy is given."]}, "run_times": {"this_property": ["r²SCAN single point, 2 runs (7 atoms): 6 s (32 k-points) and 10 s (147 k-points) on 4 vCPUs (Intel Xeon).", "r²SCAN single point with band energies, 2 runs (7 atoms, 32 k-points): 7 s (bands at 3 k-points) and 12 s (bands at 39 k-points) on 4 vCPUs (Intel Xeon).", "r²SCAN+SOC single point with band energies (7 atoms, 32 k-points, with a search for the band edges over many further k-points): 5 s on 16 vCPUs (AMD EPYC).", "Together these used 3.7 vCPU-minutes."]}}